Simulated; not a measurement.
{"material": "amorphous Zn₆₁In₃₂Al₇ oxide", "family": "amorphous oxide semiconductors", "design": {"base": "Zn", "second": "Al", "second_percent": 7, "third": "In", "third_percent": 32, "fourth": null, "fourth_percent": 0}, "nominal_atomic_percent": {"Al": 3.19, "In": 14.58, "O": 54.44, "Zn": 27.79}, "method": "One cell of this glass, which learned potentials quenched from the melt and DFT then relaxed. One cell's values scatter about the glass's. Springs kept the hot anions from pairing. So fast a quench leaves more disorder than a real glass has, and the composition may really crystallise or unmix. VASP then calculated the cells in r²SCAN+rVV10 at one k-point, without spin. A cell counts as relaxed if no force is over 0.15 eV/Å. A learned potential proposes how the ions follow a strain or a field, and directions in which it slides are pinned. That can leave one cell's modulus a fifth too high. The moduli are Voigt's averages, an upper bound. Neighbours are counted within 1.32 times the cation's usual distance to its three nearest anions, and their means are over the cations. The mean bond length averages each kind of bond's median. The formation energy is from the elements' crystals and molecules, whose runs had their own cutoff and k-meshes, with no correction. The electrons' responses are plain r²SCAN's. ε∞ is from our DFT code, by perturbation theory on a 3×3×3 mesh, with the cells as VASP had relaxed them. The ions' part of κ is VASP's, with Born charges from a finite field at one k-point. The spectrum is VASP's, of independent electrons on a 3×3×3 mesh, with the empty bands raised by HSE06's shift. Tauc's line is fitted where α is 30,000 to 200,000 per cm, and no gap is given where it ends well below the cells' lowest transitions. The index is at 633 nm, from our DFT code's ε∞, with that spectrum's dispersion.", "check_against_measurements": {"summary": "Against measurements on dense films and bulk glasses of oxides and oxynitrides, this method's mean error, and its root-mean-square error in a change, were: density 1% low and 5% (45 cases); Young's modulus 18% low and 21% (29 cases); index 1% high and 3% (34 cases); dielectric constant κ 3% low and 37% (76 cases); Tauc gap 13% low and 23% (31 cases, and 1 with no value). Over amorphous materials of all sorts, they were 1% high and 2% for 50 bond lengths, and 1% high and 13% for 53 coordination numbers. No formation energy or thermal conductivity was compared. Those cases had ε∞ from VASP's finite field at one k-point, so the index and κ with our DFT code's ε∞ haven't been compared with measurements.", "properties": {"density": {"bar": "met", "least_change_taken_as_resolved": "12%"}, "Young's modulus": {"bar": "missed, with an error in a change of 21% (23% among films), against a bar of 11% and 64% for predicting no change", "least_change_taken_as_resolved": "26%"}, "refractive index": {"bar": "missed, with an error in a change of 4.1% among films, against a bar of 3.5% and 19% for predicting no change", "least_change_taken_as_resolved": "7%"}, "dielectric constant κ": {"bar": "missed, with an error in a change of 37% (45% among films), against a bar of 15% and 90% for predicting no change", "least_change_taken_as_resolved": "57%"}, "mean bond length": {"bar": "missed, with an error in a change of 2.7% among films, against a bar of 2% and 22% for predicting no change", "least_change_taken_as_resolved": "4%"}, "mean coordination number": {"bar": "missed, with an error in a change of 13% (15% among films), against a bar of 10% and 69% for predicting no change", "least_change_taken_as_resolved": "17%"}}}, "atoms_in_the_cell": {"Al": 3, "In": 15, "O": 55, "Zn": 28}, "density_g_per_cm3": 6.117, "youngs_modulus_gpa": 113.272, "mean_coordination": 4.696, "mean_bond_length_angstrom": 2.04, "formation_energy_ev_per_atom": -1.754, "static_dielectric_constant": 14.355, "refractive_index": 2.178, "bulk_modulus_gpa": 118.468, "shear_modulus_gpa": 42.246, "electronic_dielectric_constant": 4.422, "hse06_gap_between_levels_at_gamma_ev": 2.197, "failures": [], "structure_from_the_learned_potential": {"cubic_cell_side_angstrom": 10.732, "positions_angstrom": {"Al": [[9.856, 1.41, 1.797], [6.551, 1.127, 4.532], [8.832, 9.881, 3.929]], "In": [[3.276, 8.396, 5.765], [3.107, 5.22, 6.626], [4.279, 10.302, 3.168], [8.347, 6.619, 9.773], [7.404, 2.842, 10.168], [2.547, 5.161, 1.066], [1.244, 10.569, 4.543], [1.899, 8.223, 2.23], [3.096, 2.645, 9.217], [10.03, 4.655, 1.703], [1.481, 3.446, 3.779], [8.407, 10.28, 9.818], [6.686, 4.791, 1.777], [10.576, 2.47, 9.893], [0.87, 6.428, 4.701]], "O": [[9.623, 6.447, 0.691], [6.116, 0.307, 5.989], [10.085, 0.34, 3.432], [2.342, 10.288, 2.421], [4.778, 8.506, 4.076], [9.104, 8.338, 3.2], [5.105, 1.491, 3.538], [9.083, 2.986, 0.756], [7.835, 8.457, 0.045], [0.417, 1.152, 0.671], [9.66, 9.437, 8.392], [9.864, 1.87, 6.386], [0.468, 8.866, 0.878], [4.045, 4.159, 10.546], [3.174, 6.361, 4.912], [0.868, 4.123, 0.167], [7.231, 10.553, 3.556], [6.998, 5.001, 10.359], [5.342, 10.045, 1.304], [5.718, 4.822, 3.685], [1.406, 8.408, 4.263], [4.995, 5.432, 7.67], [10.132, 6.924, 6.1], [3.171, 3.578, 2.539], [6.248, 10.375, 9.254], [5.059, 8.358, 6.917], [3.835, 1.15, 7.877], [1.684, 1.857, 5.13], [0.951, 5.436, 2.817], [5.008, 7.484, 9.934], [7.178, 7.444, 5.275], [6.313, 6.854, 2.108], [10.313, 6.674, 8.76], [7.621, 2.468, 4.532], [8.547, 0.341, 1.104], [6.273, 2.617, 1.202], [6.55, 2.606, 8.239], [1.109, 4.514, 5.585], [2.061, 6.492, 10.187], [4.269, 3.344, 5.882], [10.018, 3.939, 8.273], [8.943, 9.826, 5.657], [8.775, 1.532, 9.137], [3.313, 10.453, 5.13], [10.375, 2.821, 2.963], [8.389, 5.136, 3.03], [2.173, 4.133, 8.082], [7.508, 7.347, 8.026], [2.793, 9.679, 9.703], [1.085, 9.908, 6.699], [1.241, 1.682, 8.539], [3.459, 1.348, 0.112], [2.316, 7.355, 7.409], [3.383, 6.868, 1.953], [7.751, 4.564, 6.523]], "Zn": [[4.314, 2.618, 1.241], [2.154, 10.691, 8.131], [4.521, 10.525, 10.278], [3.148, 7.777, 9.205], [1.843, 10.687, 0.497], [8.609, 8.175, 6.555], [9.491, 5.429, 7.12], [9.497, 2.033, 4.538], [4.676, 6.63, 3.434], [0.396, 7.441, 10.373], [5.987, 8.546, 8.598], [5.927, 8.209, 0.838], [0.419, 8.111, 7.5], [3.5, 1.492, 5.962], [8.493, 2.768, 7.433], [5.795, 0.829, 7.776], [9.307, 8.399, 1.355], [5.116, 5.54, 9.649], [7.745, 7.026, 3.476], [0.777, 2.925, 6.924], [6.137, 9.154, 5.413], [5.849, 3.826, 6.953], [9.987, 0.047, 7.04], [6.767, 0.615, 1.749], [4.548, 3.358, 3.966], [7.5, 4.398, 4.618], [6.191, 6.601, 6.697], [0.883, 5.163, 9.147]]}}, "structure_relaxed_by_dft": {"cubic_cell_side_angstrom": 10.701, "positions_angstrom": {"Al": [[9.829, 1.413, 1.799], [6.534, 1.132, 4.52], [8.816, 9.856, 3.939]], "In": [[3.252, 8.377, 5.74], [3.07, 5.214, 6.614], [4.262, 10.283, 3.152], [8.32, 6.603, 9.74], [7.382, 2.83, 10.126], [2.551, 5.151, 1.058], [1.241, 10.544, 4.507], [1.912, 8.188, 2.206], [3.07, 2.64, 9.204], [10.011, 4.642, 1.681], [1.479, 3.45, 3.772], [8.401, 10.244, 9.805], [6.677, 4.76, 1.766], [10.535, 2.451, 9.854], [0.848, 6.421, 4.671]], "O": [[9.613, 6.438, 0.683], [6.098, 0.314, 5.974], [10.056, 0.346, 3.429], [2.325, 10.265, 2.415], [4.752, 8.483, 4.056], [9.111, 8.31, 3.219], [5.098, 1.497, 3.518], [9.046, 2.974, 0.757], [7.812, 8.432, 0.051], [0.417, 1.157, 0.669], [9.743, 9.425, 8.451], [9.835, 1.867, 6.385], [0.47, 8.86, 0.877], [4.044, 4.143, 10.52], [3.158, 6.332, 4.886], [0.885, 4.091, 0.166], [7.213, 10.513, 3.557], [6.998, 4.981, 10.313], [5.314, 10.018, 1.302], [5.714, 4.804, 3.674], [1.411, 8.387, 4.238], [4.956, 5.417, 7.643], [10.101, 6.902, 6.077], [3.159, 3.57, 2.529], [6.246, 10.358, 9.246], [5.026, 8.356, 6.9], [3.817, 1.15, 7.871], [1.666, 1.859, 5.117], [0.962, 5.437, 2.791], [4.995, 7.459, 9.898], [7.127, 7.4, 5.24], [6.312, 6.818, 2.077], [10.268, 6.642, 8.718], [7.61, 2.466, 4.542], [8.536, 0.328, 1.113], [6.264, 2.606, 1.198], [6.513, 2.603, 8.216], [1.066, 4.508, 5.571], [2.034, 6.485, 10.168], [4.224, 3.338, 5.871], [9.945, 3.922, 8.29], [8.923, 9.8, 5.672], [8.741, 1.505, 9.099], [3.306, 10.434, 5.104], [10.355, 2.819, 2.948], [8.385, 5.119, 3.016], [2.147, 4.118, 8.068], [7.488, 7.352, 7.993], [2.782, 9.63, 9.675], [1.102, 9.866, 6.651], [1.231, 1.657, 8.51], [3.444, 1.339, 0.111], [2.302, 7.31, 7.377], [3.412, 6.857, 1.923], [7.715, 4.567, 6.516]], "Zn": [[4.307, 2.586, 1.254], [2.143, 10.639, 8.106], [4.503, 10.488, 10.241], [3.143, 7.735, 9.172], [1.82, 10.637, 0.485], [8.571, 8.113, 6.487], [9.467, 5.404, 7.108], [9.493, 2.048, 4.537], [4.675, 6.602, 3.432], [0.382, 7.472, 10.303], [5.965, 8.54, 8.571], [5.894, 8.184, 0.837], [0.418, 8.094, 7.479], [3.488, 1.482, 5.954], [8.439, 2.75, 7.4], [5.767, 0.82, 7.761], [9.284, 8.377, 1.364], [5.12, 5.516, 9.619], [7.729, 7.004, 3.446], [0.787, 2.904, 6.896], [6.113, 9.131, 5.384], [5.818, 3.812, 6.92], [9.98, 0.05, 7.058], [6.749, 0.604, 1.733], [4.526, 3.357, 3.96], [7.501, 4.402, 4.609], [6.153, 6.582, 6.686], [0.858, 5.149, 9.13]]}}, "run_times": ["r²SCAN response to a field in our DFT code, 4 runs (101 atoms): 27 to 31 s each on one H100."]}